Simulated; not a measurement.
{"formula": "Cu2SnS3", "space_group": "Cc", "property": "a calculation that gave no result", "of": "the paramagnet's gap, local moments and mass enhancement, from its d electrons' repulsion", "method": {"name": "DFT+DMFT, starting from the crystal as relaxed in r²SCAN", "program": "Quantum ESPRESSO 7.5", "settings": {"double_counting": "fixed", "kelvin": 600, "anion_u": true}, "in_general": "Dynamical mean-field theory solves open d shells' density–density repulsion by quantum Monte Carlo, without magnetic order, spin–orbit coupling or correlations between atoms. It starts from DFT, with a fixed U lowering anions' p levels. U is from linear response (±0.5 eV), and J 70% of the atom's. Gaps are mostly within 1 eV of measurement (Fe₂O₃'s is nearly doubled), γ within about threefold. Some Mott insulators stay metallic. Its bands are r²SCAN's, or PBEsol's if that loop fails, lets a d count run away or loses a high spin. In our tests its gaps on r²SCAN's and PBEsol's bands differed by up to about 0.8 eV, either way. On r²SCAN's its γ was lower in 9 of 10 metals, typically by 15%, and so further below measurement in 8. On r²SCAN's bands over a third of the high-spin oxides of Mn, Fe and Co didn't settle, and so got no values. On PBEsol's, the fluoride MnF₂'s gap is 2 to 4 eV too narrow. Quantum ESPRESSO gives the bands and U. TRIQS gives the orbitals and lattice sums, and w2dynamics the Monte Carlo, which TRIQS repeats. Our own scripts run the loop, fit the self-energy, and derive gaps, masses and γ."}, "notes": ["Its times may leave out other runs that it had begun."], "structure": {"cell": {"a": 6.642, "b": 11.502, "c": 6.665, "beta": 109.64}, "sites": [["Cu", "4a", 0, 0.0819, 0], ["Cu", "4a", 0.0098, 0.2477, 0.4995], ["Sn", "4a", 0.0211, 0.4072, 0.0168], ["S", "4a", 0.371, 0.0904, 0.1171], ["S", "4a", 0.3756, 0.2606, 0.6352], ["S", "4a", 0.4062, 0.4155, 0.1353]], "relaxed_in": "r²SCAN", "starting_structure": "a measured one from the Crystallography Open Database"}, "notes_on_the_results": {"notes": ["In PBEsol without spin, the d shells of Cu1 and Cu2 have under 0.15 states in the nearest 1.5 eV of the filled bands or of the empty ones. That is this method's cut-off, so it finds no open shell to correlate."]}, "run_times": {"this_calculation": ["Quantum ESPRESSO, PBEsol ground state with its orbital projections (12 atoms): 21 s on 16 vCPUs (Intel Xeon)."]}}